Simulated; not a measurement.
{"formula": "MgZn2Te3", "space_group": "Cc", "property": "point defect", "of": {"defect": "Al on Mg's site"}, "method": {"name": "HSE06 supercell at one k-point, with the atoms held where r²SCAN+rVV10 left them after a search in PBEsol, and corrected for its size", "program": "VASP 6.6.1, with our DFT code for the band gap and the permittivities, and pydefect 0.10.1 for the correction", "known_error": "Twenty donors' levels were 0.13 eV from measured ones on average, but the eight deeper than 0.1 eV were 0.3 off and the worst 1.2."}, "notes": ["Charges from +1 to −1 were calculated, in a supercell of 48 atoms whose images lie 11.6 Å apart. There, at one mean-value k-point, away from Γ, VASP relaxed ten defect structures with PBEsol, and then, with r²SCAN+rVV10, the best at each charge that the defect held. A relaxation stops, often at its first step in the second functional, once it is predicted to gain under 4 meV more in the first or 8 meV in the second, and that gain is counted. One that runs out of steps may have up to 50 meV left. The size correction (after Kumagai and Oba) uses a static permittivity of 9.2 to 9.3 by axis.", "Only the nearest neighbours are listed, so longer bonds may be left out.", "The remaining notes are on the crystal's structure and ground state.", "The gap in r²SCAN+rVV10 is typically 20 to 30% too narrow, by our tests.", "With spin–orbit coupling a gap in r²SCAN+rVV10 is usually too narrow, so it needn't be nearer the real one than the gap without."], "caution": "Some of these results are doubtful; see the notes after them.", "values": {"host_band_gap_eV": 2.59, "stable_charges": [1, -1], "transition_levels": [{"charges": "+1/-1", "above_valence_band_eV": 2.38, "below_conduction_band_eV": 0.21}]}, "structure": {"cell": {"a": 7.594, "b": 13.187, "c": 7.57, "beta": 109.24}, "sites": [["Mg", "4a", 0, 0.0854, 0], ["Zn", "4a", 0.0005, 0.2537, 0.4993], ["Zn", "4a", 0.0011, 0.417, -0.0005], ["Te", "4a", 0.3681, 0.4094, 0.1139], ["Te", "4a", 0.3702, 0.2424, 0.6284], ["Te", "4a", 0.3875, 0.082, 0.1295]], "relaxed_in": "r²SCAN+rVV10", "starting_structure": "a calculated one from the Alexandria database"}, "ground_state": {"method": "r²SCAN+rVV10", "program": "our DFT code", "energy_above_hull_meV_per_atom": 15, "magnetic_order": "none"}, "notes_on_the_results": {"notes": ["VASP then ran HSE06 on four of the defect's structures and on the perfect cell, with the atoms held. Those are the states that were stable in r²SCAN or might become so, and the hybrid hasn't tested any other charge. The valence-band top is the perfect cell's highest level, moved by r²SCAN's step from its k-point to the true top, and the gap of 2.6 eV is HSE06's by our DFT code. These values leave out spin–orbit coupling, which narrows the ground state's gap by 0.25 eV.", "As the Fermi level rises through the gap, the defect's charge goes from +1 to −1. (+1/−1) lies 2.38 eV above the valence-band top and 0.21 eV below the conduction-band bottom. It takes more than one electron at once (negative U), and there the charge 0 lies 0.18 eV higher by a hydrogen-like estimate.", "Counting from the valence-band top, the study from r²SCAN+rVV10's energies, in the same gap, has (+1/−1) at 2.34 eV.", "At a charge of +1, it has 4 Te at 2.65 Å, where Mg had 4 Te at 2.77 Å. At a charge of −1, it has 3 Te at 2.80 to 2.87 Å, 1 Mg at 2.96 Å and 2 Zn at 3.03 to 3.13 Å, where Mg had 4 Te at 2.77 Å (of which 1 Te is now 4.32 Å away), and lies 1.8 Å off the site.", "HSE06 often makes so wide a gap too narrow, by a few tenths of an eV or, in the widest, by over 2 eV, so levels may lie further from one edge or both than is given, and one just inside the true gap may be missed."]}, "run_times": {"this_property": ["Our DFT code, r²SCAN single point, 2 runs (12 atoms): 14 s (3×3×3 k-mesh) and 23 s (5×5×5 k-mesh) on 4 vCPUs.", "Our DFT code, r²SCAN single point with band energies, 3 runs (12 atoms): from 13 s (3×3×3 k-mesh, bands at 5 k-points) to 76 s (4×4×4 k-mesh, bands at 4 k-points) on 4 vCPUs, summing to 1.9 min.", "Our DFT code, HSE06 single point with band energies (12 atoms, 3×3×3 k-mesh, bands at 3 k-points): 2.2 min on 16 vCPUs (AMD EPYC).", "Our DFT code, r²SCAN DFPT Γ-point phonons, permittivity and Born charges with their ground state (12 atoms, 36 k-points, 6×6×6 k-mesh for the density and further k-points of its own for the field's response): 9 s on one H100 GPU.", "pydefect, finite-size charge corrections, 14 runs: 2 to 3 s each on 4 vCPUs, summing to 31 s.", "Its runs, timed or not, include those on the perfect crystal, and the semilocal search for the defect's structures."]}}